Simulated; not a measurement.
{"material": "amorphous SiO₂/largely crystalline HfO₂ with an oxide layer of 75% Dy and 25% Ge", "family": "dipole layers between amorphous silica and largely crystalline hafnia", "design": {"dopant": "Ge", "codopant": "Dy", "share": 75}, "added_cations_1e14_per_cm2": {"Dy": 5.44, "Ge": 1.81}, "method": "Learned potentials made this structure. NEP89 quenched the two films, and PET-MAD relaxed them, and then, with every mass set to 25 u, melted the middle of the stack at 5000 K, held it at 3200 K for 4.5 ps, cooled it to 1400 K in 9 ps and then to 100 K, and relaxed it. r²SCAN in our DFT code at 500 eV (PAW, Γ point, dipole correction) then relaxed it for up to 12 steps, towards 0.12 eV/Å. Atoms tagged 0 stayed where the potentials put them, and those tagged 2 moved as one body. The undoped stacks' and crystalline oxides' values were calculated beforehand in our DFT code, with the same PAW files. A threshold shift is the vacuum step of a blank, which is the same stack with a layer of HfO₂, less this stack's. The learned potential is poor for open 4f shells, so it melted Y in place of Dy, and only the DFT relaxation tells the two apart. There Dy is trivalent, with its 4f electrons held in the core, so their levels are left out of the gap.", "check_against_measurements": "This method missed its check: for six elements, differences between mean shifts were 0.32 V off, where 0.25 was allowed and predicting no change gives 0.44. That supports a large change's direction, and not its size. The other quantities are unchecked. Measured with Dy alone, in other stacks: about −0.25 V from a 1 nm cap, of which an unknown share reached the interface (Van Elshocht et al., Journal of Vacuum Science and Technology B 27, 209, 2009). No measured shift was compared for Ge.", "limits": "There is no silicon channel, gate metal or fixed charge, and the layer was put at the interface by hand. The potentials have no explicit long-range electrostatics. PET-MAD's energies favour large dipoles more than r²SCAN's do, so it probably exaggerates differences between layers. The slab's free faces can set its gap. The melt's height is fixed by an assumed volume for each oxide, which the added thickness mostly repeats.", "note": "This is one small glass. Its step scatters from glass to glass by 0.6 to 1.2 V, depending on the layer, so only the mean of many is a prediction. A state's shares are as our DFT code divides it among the atoms, and another division would give other shares.", "caution": "Some of these results are doubtful; see the notes after them.", "zero_of_the_shifts": "The blank only adds HfO₂ to HfO₂, which should shift nothing, yet its vacuum step lies 0.26 ± 0.05 V from that of the stack with no layer, for an unknown cause. So the zero of these shifts is unsure by about that much, and those from the blank were mostly more negative than the measured ones.", "threshold_shift_of_all_cells_V": {"mean": -0.312, "standard_error": 0.073, "cells": 125, "mean_from_the_stack_with_no_layer": -0.043}, "r2SCAN": {"vacuum_step_hafnia_less_silica_eV": -1.856, "slab_gap_eV": 4.0, "highest_filled_state_shares": {"O": 0.94, "Si": 0.0, "Hf": 0.02, "Dy": 0.04, "Ge": 0.0}, "lowest_empty_state_shares": {"O": 0.39, "Si": 0.0, "Hf": 0.61, "Dy": 0.0, "Ge": 0.0}, "threshold_shift_V": 0.395, "largest_force_left_eV_per_angstrom": 0.11, "dopants": {"Dy": {"effective_coordination_number": 5.26, "oxygen_bond_angstrom": 2.249, "share_of_its_oxygens_on_Si": 0.37, "share_of_its_oxygens_on_Hf": 0.63}, "Ge": {"effective_coordination_number": 3.99, "oxygen_bond_angstrom": 1.753, "share_of_its_oxygens_on_Si": 0.43, "share_of_its_oxygens_on_Hf": 0.43}}, "Si_O_Si_bridges": 42, "oxygens_on_one_Si": 12, "O_O_bonds": 0}, "structure_from_the_learned_potentials": {"cell_angstrom": [10.5, 10.5, 29.0], "elements": "O Si O O O O O O O O O O O Si Si Si O O Si Si O O O O Si Si O Si Si O Si O Si O O O O Si O Si Si O O O Si O O O O O Si O O O O O O O Si O Si O Si O O Si Si Si Si O O O Hf O O Hf Hf O O O O O O O O O O O O Hf O O O Hf O Hf O O O O O O Hf O Hf O O Hf Hf Hf O O Hf O O O Hf Hf O O O O Hf O Hf Hf O Hf O Hf O Hf O O Hf Hf O O O Hf O O O Hf O O O O Dy O O Dy Dy O O Dy Ge O O Dy O Ge O O Dy", "tags": "011001110001000011001101111100011001001110000010100101100001111000110011111211222221112122211112112122211122112122221122112121221122211222111212111111111111111111111", "positions_angstrom": [[9.02, 7.674, 5.944], [9.693, 6.622, 13.409], [3.368, 7.605, 10.626], [6.569, 7.898, 8.554], [5.704, 0.952, 7.596], [5.245, 9.106, 18.199], [6.815, 4.077, 11.894], [5.036, 0.912, 11.29], [7.184, 9.766, 6.006], [5.627, 4.313, 5.378], [6.888, 3.154, 7.263], [1.63, 4.563, 11.403], [9.786, 10.264, 5.904], [10.114, 6.482, 6.282], [3.222, 9.884, 6.224], [6.782, 3.162, 5.635], [2.806, 4.858, 13.738], [2.898, 2.429, 15.788], [4.653, 4.762, 6.644], [9.652, 3.538, 5.919], [5.668, 5.759, 10.175], [2.56, 10.232, 15.257], [3.261, 10.345, 7.776], [5.694, 3.04, 9.64], [5.656, 4.238, 10.781], [2.087, 7.801, 9.677], [1.749, 9.4, 9.545], [1.858, 1.164, 15.744], [9.175, 4.836, 8.541], [6.327, 1.685, 5.144], [5.993, 0.391, 6.072], [6.916, 10.268, 9.755], [3.577, 9.84, 13.973], [0.166, 2.249, 5.777], [3.303, 5.57, 6.219], [9.833, 5.807, 12.048], [5.41, 5.811, 7.61], [2.508, 6.942, 6.636], [6.222, 7.232, 12.409], [6.58, 0.388, 11.223], [7.656, 8.917, 9.232], [2.224, 7.022, 8.229], [3.272, 8.268, 6.144], [9.987, 6.098, 7.874], [8.67, 9.215, 6.435], [1.891, 0.118, 5.603], [8.135, 8.157, 10.604], [4.352, 3.371, 7.48], [0.49, 7.332, 13.997], [10.084, 5.055, 5.472], [0.534, 0.724, 6.306], [10.019, 4.531, 9.877], [1.067, 7.062, 5.925], [3.021, 10.39, 12.536], [6.904, 9.731, 12.326], [8.748, 9.251, 8.056], [8.274, 3.358, 5.063], [9.363, 3.619, 7.502], [5.638, 2.512, 8.069], [2.96, 2.417, 12.369], [7.431, 8.198, 12.102], [4.244, 4.475, 11.615], [0.383, 5.478, 10.881], [4.597, 10.316, 5.504], [0.81, 0.624, 7.936], [6.348, 6.304, 8.81], [3.441, 1.101, 11.547], [2.827, 4.022, 12.356], [2.168, 0.381, 8.826], [7.698, 5.417, 8.805], [8.649, 7.946, 13.195], [0.87, 6.921, 10.351], [3.833, 7.6, 18.41], [7.62, 1.577, 11.503], [3.693, 8.866, 20.319], [1.941, 0.816, 23.504], [1.888, 10.052, 19.77], [7.093, 9.038, 20.201], [3.69, 7.215, 23.936], [3.69, 10.022, 23.877], [7.189, 10.024, 23.884], [7.192, 1.965, 23.935], [3.691, 4.772, 23.882], [6.908, 1.12, 19.754], [7.213, 4.06, 20.076], [0.443, 5.988, 16.596], [8.931, 4.819, 21.928], [9.235, 4.142, 18.271], [8.94, 7.54, 22.121], [8.94, 0.818, 23.507], [5.439, 10.067, 21.923], [2.085, 8.69, 18.261], [3.598, 0.792, 19.414], [5.376, 10.281, 19.843], [0.211, 8.924, 20.278], [1.941, 6.067, 23.509], [8.835, 1.595, 18.23], [0.473, 6.11, 19.671], [8.93, 10.068, 21.923], [5.844, 1.536, 17.19], [7.189, 4.774, 23.89], [5.44, 4.818, 21.928], [5.442, 0.817, 23.508], [3.694, 3.636, 20.3], [9.004, 5.188, 16.323], [0.155, 8.923, 16.395], [3.691, 1.963, 23.935], [0.192, 3.403, 22.409], [0.136, 2.465, 18.362], [1.961, 4.796, 19.851], [1.938, 4.814, 21.926], [4.972, 10.426, 14.429], [3.693, 8.652, 22.406], [1.942, 2.288, 22.117], [5.441, 7.54, 22.123], [1.938, 10.063, 21.922], [7.138, 8.108, 18.1], [9.149, 5.209, 19.922], [0.189, 10.022, 23.874], [0.192, 7.215, 23.935], [0.295, 0.927, 19.716], [8.557, 0.785, 15.261], [0.191, 8.652, 22.405], [1.928, 3.746, 18.094], [7.191, 3.408, 22.412], [8.76, 0.095, 19.766], [7.192, 7.216, 23.937], [3.692, 3.404, 22.408], [0.246, 3.558, 20.265], [7.206, 2.892, 18.156], [0.193, 1.963, 23.934], [8.94, 6.069, 23.512], [5.443, 2.29, 22.123], [8.413, 6.833, 19.232], [6.432, 0.694, 15.502], [5.442, 6.068, 23.513], [8.941, 2.292, 22.121], [0.19, 4.773, 23.88], [8.326, 7.098, 16.708], [5.289, 5.0, 19.799], [8.771, 9.361, 18.275], [1.941, 7.537, 22.119], [1.402, 1.116, 17.321], [7.19, 8.657, 22.409], [2.72, 1.263, 10.063], [6.964, 9.353, 16.235], [6.458, 2.164, 14.081], [5.745, 6.625, 18.662], [10.386, 7.794, 18.286], [10.316, 3.296, 16.067], [3.181, 6.558, 16.775], [2.033, 4.647, 15.947], [8.886, 8.955, 15.363], [3.472, 6.131, 19.731], [8.966, 5.621, 14.424], [3.779, 2.326, 17.92], [7.477, 2.729, 12.826], [0.682, 1.272, 14.62], [9.11, 2.949, 13.455], [1.807, 7.944, 15.58], [5.314, 3.816, 18.247], [9.663, 2.113, 14.891], [7.53, 3.813, 16.464], [3.455, 8.228, 13.94], [4.174, 6.81, 12.35]]}, "structure_after_r2SCAN": {"cell_angstrom": [10.5, 10.5, 29.0], "elements": "O Si O O O O O O O O O O O Si Si Si O O Si Si O O O O Si Si O Si Si O Si O Si O O O O Si O Si Si O O O Si O O O O O Si O O O O O O O Si O Si O Si O O Si Si Si Si O O O Hf O O Hf Hf O O O O O O O O O O O O Hf O O O Hf O Hf O O O O O O Hf O Hf O O Hf Hf Hf O O Hf O O O Hf Hf O O O O Hf O Hf Hf O Hf O Hf O Hf O O Hf Hf O O O Hf O O O Hf O O O O Dy O O Dy Dy O O Dy Ge O O Dy O Ge O O Dy", "tags": "011001110001000011001101111100011001001110000010100101100001111000110011111211222221112122211112112122211122112122221122112121221122211222111212111111111111111111111", "positions_angstrom": [[9.02, 7.674, 5.944], [9.659, 6.593, 13.334], [3.368, 7.613, 10.609], [6.569, 7.898, 8.554], [5.704, 0.952, 7.596], [5.161, 9.106, 18.003], [6.865, 4.136, 11.816], [5.033, 0.919, 11.297], [7.184, 9.766, 6.006], [5.627, 4.313, 5.378], [6.888, 3.154, 7.263], [1.667, 4.572, 11.324], [9.786, 10.264, 5.904], [10.114, 6.482, 6.282], [3.222, 9.884, 6.224], [6.782, 3.162, 5.635], [2.783, 4.864, 13.669], [2.856, 2.439, 15.649], [4.653, 4.762, 6.644], [9.652, 3.538, 5.919], [5.642, 5.775, 10.164], [2.541, 10.232, 15.154], [3.261, 10.345, 7.776], [5.69, 3.04, 9.633], [5.666, 4.251, 10.748], [2.09, 7.812, 9.665], [1.751, 9.41, 9.548], [1.833, 1.167, 15.603], [9.175, 4.836, 8.541], [6.327, 1.685, 5.144], [5.993, 0.391, 6.072], [6.864, 10.25, 9.731], [3.537, 9.825, 13.865], [0.166, 2.249, 5.777], [3.303, 5.57, 6.219], [9.841, 5.792, 11.98], [5.41, 5.811, 7.61], [2.508, 6.942, 6.636], [6.174, 7.316, 12.343], [6.577, 0.407, 11.188], [7.645, 8.925, 9.216], [2.224, 7.022, 8.229], [3.272, 8.268, 6.144], [9.987, 6.098, 7.874], [8.67, 9.215, 6.435], [1.891, 0.118, 5.603], [8.141, 8.176, 10.582], [4.352, 3.371, 7.48], [0.447, 7.302, 13.936], [10.084, 5.055, 5.472], [0.534, 0.724, 6.306], [10.041, 4.509, 9.85], [1.067, 7.062, 5.925], [2.957, 10.369, 12.439], [6.976, 9.793, 12.319], [8.748, 9.251, 8.056], [8.274, 3.358, 5.063], [9.363, 3.619, 7.502], [5.638, 2.512, 8.069], [2.934, 2.406, 12.343], [7.419, 8.236, 12.06], [4.269, 4.432, 11.601], [0.404, 5.476, 10.829], [4.597, 10.316, 5.504], [0.81, 0.624, 7.936], [6.348, 6.304, 8.81], [3.431, 1.104, 11.51], [2.83, 4.011, 12.301], [2.168, 0.381, 8.826], [7.698, 5.417, 8.805], [8.618, 7.91, 13.143], [0.869, 6.932, 10.325], [3.765, 7.596, 18.254], [7.616, 1.615, 11.372], [3.614, 8.857, 20.128], [1.851, 0.822, 23.313], [1.808, 10.049, 19.57], [6.997, 9.015, 20.011], [3.6, 7.22, 23.744], [3.6, 10.028, 23.685], [7.099, 10.029, 23.693], [7.102, 1.971, 23.743], [3.6, 4.778, 23.69], [6.826, 1.105, 19.585], [7.129, 4.056, 19.896], [0.369, 6.0, 16.495], [8.84, 4.825, 21.737], [9.166, 4.136, 18.1], [8.849, 7.546, 21.929], [8.85, 0.824, 23.315], [5.349, 10.073, 21.731], [2.009, 8.673, 18.074], [3.517, 0.78, 19.246], [5.3, 10.273, 19.652], [0.122, 8.932, 20.087], [1.851, 6.072, 23.317], [8.755, 1.6, 18.069], [0.384, 6.115, 19.515], [8.839, 10.073, 21.731], [5.771, 1.539, 17.019], [7.098, 4.78, 23.698], [5.349, 4.824, 21.736], [5.352, 0.823, 23.317], [3.61, 3.631, 20.103], [8.934, 5.21, 16.197], [0.105, 8.966, 16.259], [3.6, 1.968, 23.743], [0.101, 3.409, 22.217], [0.061, 2.469, 18.182], [1.876, 4.811, 19.671], [1.848, 4.82, 21.735], [4.935, 10.441, 14.264], [3.602, 8.658, 22.214], [1.851, 2.294, 21.925], [5.35, 7.545, 21.932], [1.848, 10.069, 21.73], [7.054, 8.114, 17.898], [9.071, 5.209, 19.739], [0.098, 10.028, 23.683], [0.101, 7.22, 23.743], [0.221, 0.924, 19.53], [8.529, 0.798, 15.116], [0.101, 8.657, 22.213], [1.854, 3.754, 17.927], [7.1, 3.414, 22.22], [8.69, 0.094, 19.578], [7.102, 7.222, 23.745], [3.601, 3.409, 22.217], [0.17, 3.559, 20.082], [7.125, 2.896, 17.979], [0.102, 1.969, 23.742], [8.849, 6.075, 23.32], [5.353, 2.296, 21.931], [8.328, 6.807, 19.014], [6.392, 0.712, 15.334], [5.351, 6.074, 23.321], [8.85, 2.297, 21.929], [0.099, 4.779, 23.688], [8.28, 7.133, 16.51], [5.208, 5.002, 19.613], [8.688, 9.358, 18.098], [1.85, 7.543, 21.927], [1.356, 1.119, 17.172], [7.1, 8.663, 22.217], [2.737, 1.289, 10.025], [6.913, 9.384, 16.078], [6.465, 2.204, 13.942], [5.664, 6.623, 18.478], [10.297, 7.788, 18.114], [10.261, 3.28, 15.944], [3.111, 6.528, 16.642], [1.982, 4.676, 15.828], [8.851, 8.991, 15.208], [3.397, 6.131, 19.573], [8.915, 5.552, 14.292], [3.705, 2.34, 17.779], [7.505, 2.758, 12.701], [0.664, 1.26, 14.476], [9.156, 2.924, 13.282], [1.765, 7.956, 15.492], [5.237, 3.832, 18.064], [9.651, 2.107, 14.743], [7.451, 3.834, 16.307], [3.417, 8.216, 13.857], [4.159, 6.774, 12.314]]}, "notes_on_the_results": {"known_limit": "Where our DFT code holds a lanthanide's 4f shell in the core, it uses pslibrary's PAW files with an added f projector. That projector was set by agreement with VASP, so a repeat in VASP isn't wholly independent. "}, "run_times": ["melt and quench of 2 cells with the learned potential PET-MAD, 64 runs (165 atoms): 2,456 to 5,057 s each on 4 vCPUs (AMD EPYC, Intel Xeon).", "r²SCAN relaxation in our DFT code, 128 runs (165 atoms): 150 to 1,393 s each on 16 vCPUs (AMD EPYC, Intel Xeon).", "HSE06 single point in our DFT code, 3 runs (165 atoms): 461 to 1,679 s each on 16 vCPUs (AMD EPYC, Intel Xeon)."]}